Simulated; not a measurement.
{"formula": "CoRh5", "space_group": "P2/m", "property": "plasma frequency and Fermi velocity", "method": {"name": "r²SCAN", "program": "The DFT code and BoltzTraP2 26.3.1", "known_error": "In our tests on 28 metals, its plasma frequencies missed the measured ones by 13% in the median and were mostly too high, most of all in the magnets Fe and FeSn, at 1.7 and 2.6 times the measured."}, "notes": ["BoltzTraP2 interpolated the bands from 6896 irreducible k-points. The sums over the Fermi surface are at 300 K, without spin–orbit coupling. The plasma frequency is Drude's, unscreened. All electrons are taken to have one mean free path λ, which isn't calculated. Correlations that make electrons heavier are left out.", "These are the figures of the magnetic order that is given, and can change much with that order.", "The remaining notes are on the crystal's structure and ground state.", "r²SCAN puts the magnetic metals Cr, Fe and Co too low in energy beside many of their compounds, so one that has been made can seem unstable, most of all where that element is among its competing phases.", "r²SCAN can give a metal moments that are too large, or that the real one lacks, and can choose the wrong order."], "structure": {"cell": {"a": 4.61, "b": 2.672, "c": 6.514, "beta": 90.21}, "sites": [["Co", "1a", 0, 0, 0], ["Rh", "1e", 0.5, 0.5, 0], ["Rh", "2m", 0.3326, 0, 0.6695], ["Rh", "2n", 0.1638, 0.5, 0.3265]], "relaxed_in": "r²SCAN", "starting_structure": "a calculated one from the Alexandria database"}, "values": {"plasma_frequency_eV": 5.56, "rms_fermi_velocity_1e5_m_per_s": 3.74, "resistivity_times_mean_free_path_1e-16_ohm_m2": 6.56, "lowest_plasma_frequency_eV": 4.23, "highest_plasma_frequency_eV": 7.0, "resistivity_times_mean_free_path_along_best_axis_1e-16_ohm_m2": 4.48, "resistivity_times_mean_free_path_along_worst_axis_1e-16_ohm_m2": 9.56}, "ground_state": {"method": "r²SCAN", "program": "dft", "energy_above_hull_meV_per_atom": 30, "magnetic_order": "antiferromagnetic"}, "notes_on_the_results": {"notes": ["The plasma frequency is 7.00 eV along b, 5.09 at 14° from a and 4.23 at 14° from the normal to the ab plane, with a root mean square of 5.56. On their own k-mesh, these sums have 1.13 states per eV and atom at the Fermi level.", "The resistivity times λ is 4.48 × 10⁻¹⁶ Ω m² along b, 7.73 at 21° from a and 9.56 at 14° from [101], with a harmonic mean of 6.56."]}, "run_times": {"this_property": ["r²SCAN single point with band energies, 35 runs (12 atoms, 560 k-points, spin-polarised): from 24 s (bands at 354 k-points) to 2.5 min (bands at 320 k-points) on 16 vCPUs, summing to 40 min.", "BoltzTraP2, band interpolation and Boltzmann transport, 4 runs (12 atoms): from 11 s (36 bands, 130 irreducible k-points) to 53 s (38 bands, 2,475 irreducible k-points) on 4 vCPUs (AMD EPYC), summing to 88 s.", "BoltzTraP2, band interpolation and Boltzmann transport (12 atoms, 38 bands, 6,896 irreducible k-points): 2.2 min on 32 vCPUs (AMD EPYC).", "Together these used 12 vCPU-hours."]}}